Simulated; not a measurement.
{"formula": "Ca2InNbO6", "space_group": "P2_1/c", "property": "relaxed structure and ground state", "method": {"name": "r²SCAN0", "program": "dft", "in_general": "The crystal is relaxed with density functional theory in a plane-wave PAW code, using r²SCAN0, a hybrid of r²SCAN with a quarter of exact exchange, with spin. DFT starts from a learned potential's guess (PET-MAD or PET-OMat) where that lies near the starting structure, and from the starting structure too where the guess goes far. A few collinear magnetic orders are tried wherever a moment survives, and the relaxation keeps the starting symmetry unless such an order lowers it. All this is at 0 K, for perfectly ordered crystals, without zero-point energy, spin–orbit coupling, a Hubbard U or long-range dispersion forces. Here r²SCAN relaxes each crystal first and searches its magnetic orders. r²SCAN0 then relaxes it again on a coarser k-mesh, and its energy is corrected to the usual mesh by the change that r²SCAN shows between the two. In HSE06, where we tested it, that leaves an error of about 2 meV per atom in an insulator, and up to 20 in a metal. Where both functionals give a crystal no moments and a gap of over 0.15 eV, and r²SCAN shows that the coarser mesh displaces its structure, that is corrected in the same way."}, "structure": {"cell": {"a": 5.487, "b": 5.684, "c": 9.607, "beta": 124.98}, "sites": [["Ca", "4e", 0.2617, -0.0539, 0.7475], ["In", "2a", 0, 0, 0], ["Nb", "2d", 0.5, 0, 0.5], ["O", "4e", 0.1575, -0.0392, 0.261], ["O", "4e", 0.2597, 0.1906, 0.5505], ["O", "4e", 0.3715, 0.7132, 0.5582]], "relaxed_in": "r²SCAN0", "starting_structure": "a measured one from the Crystallography Open Database", "before_relaxation": {"space_group": "P2_1/c", "cell": {"a": 5.528, "b": 5.711, "c": 9.666, "beta": 124.89}, "sites": [["Ca", "4e", 0.25, 0, 0.75], ["In", "2a", 0, 0, 0], ["Nb", "2d", 0.5, 0, 0.5], ["O", "4e", 0.1573, 0, 0.2613], ["O", "4e", 0.2613, 0.1867, 0.552], ["O", "4e", 0.3653, 0.7093, 0.552]]}}, "values": {"volume_Å3_per_atom": 12.27, "density_g_per_cm3": 5.19, "formation_energy_eV_per_atom": -2.926, "band_gap_eV": 6.35, "least_direct_gap_eV": 6.59, "magnetic_order": "none"}, "measured": ["The calculation began from the structure of COD 1533610 (Journal of Solid State Chemistry 177 979 2004)."], "notes_on_the_results": {"notes": ["Relaxed Ca₂InNbO₆: space group P2_1/c, 20 atoms in the primitive cell, 12.27 Å³ per atom, 5.19 g/cm³", "Neighbours: Ca has 8 O at 2.32 to 2.83 Å [1 more O at 3.28 Å]. In has 6 O (4 at 2.14 and 2 at 2.15 Å) [InO₆ octahedron]. Nb has 6 O (2 at 1.97 and 4 at 1.98 Å) [NbO₆ octahedron]. O1 has 1 Nb at 1.98 Å, 1 In at 2.14 Å and 2 Ca at 2.32 and 2.40 Å. O2 has 1 Nb at 1.97 Å, 1 In at 2.14 Å and 3 Ca (1 at 2.34, 1 at 2.63 and 1 at 2.76 Å). O3 has 1 Nb at 1.98 Å, 1 In at 2.15 Å and 3 Ca (1 at 2.35, 1 at 2.58 and 1 at 2.83 Å). The shortest Ca–In distance is 3.20 Å, Ca–Nb 3.22 Å, Ca–Ca 3.84 Å and In–Nb 3.94 Å.", "DFT ends in this structure both from the starting structure and from a learned potential's guess.", "Formation energy: −2.926 eV per atom, from fcc Ca (space group Fm-3m), tetragonal In (space group I4/mmm), bcc Nb (space group Im-3m) and O₂ molecules.", "Magnetism: no moments.", "r²SCAN had relaxed the crystal to 12.49 Å³ per atom.", "Band gap (r²SCAN0): 6.35 eV, indirect, from the zone-boundary point k = (0.5, 0, −1) to Γ. The least direct gap is 6.59 eV, at the zone-boundary point k = (0.5, 0, −1). On this structure r²SCAN's gap is 4.19 eV, from a point near k = (0.26, 0.32, −0.15) to Γ, and its least direct gap is 4.40 eV. Here k is in the reciprocal axes of the conventional cell."]}, "run_times": {"this_calculation": ["The learned potential PET-MAD, first guess at the structure, which DFT may not use (20 atoms): 15 s on 4 vCPUs (AMD EPYC).", "r²SCAN single point, 3 runs (20 atoms): from 10 s (18 k-points) to 80 s (36 k-points, spin-polarised) on 4 vCPUs (Intel Xeon), summing to 2.7 min.", "r²SCAN single point, 2 runs (20 atoms, 150 k-points): 5 to 11 s each on 16 vCPUs.", "r²SCAN relaxation (20 atoms, 36 k-points, 5 steps): 25 s on 16 vCPUs (Intel Xeon).", "r²SCAN relaxation (20 atoms, 24 k-points, 7 steps): 1.7 min on 4 vCPUs (Intel Xeon).", "r²SCAN0 relaxation (20 atoms, 18 k-points, 6 steps): 2.1 min on 16 vCPUs (AMD EPYC).", "r²SCAN single point with band energies, 2 runs (20 atoms, 36 k-points): 7 s (bands at 54 k-points) and 9 s (bands at 92 k-points) on 16 vCPUs (AMD EPYC).", "r²SCAN single point with band energies (20 atoms, 36 k-points, bands at 27 k-points): 27 s on 4 vCPUs (Intel Xeon).", "r²SCAN0 single point with band energies (20 atoms, 24 k-points, bands at 6 k-points): 95 s on 16 vCPUs (Intel Xeon).", "Together these used 94 vCPU-minutes."]}}